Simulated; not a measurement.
{"formula": "NbO2", "space_group": "P2_1/c", "property": "a calculation that gave no result", "of": {"calculation": "the phonons' Boltzmann equation", "settings": {"functional": "r2SCAN", "temperature": 300, "grain": 100}}, "method": {"name": "the phonons' Boltzmann equation, for the crystal as relaxed in r²SCAN", "program": "dft"}, "notes": ["The remaining notes are on the crystal's structure and ground state.", "Without a U, r²SCAN can turn an insulating oxide or halide with moments into a metal.", "r²SCAN can give a metal moments that are too large, or that the real one lacks, and can choose the wrong order."], "structure": {"cell": {"a": 5.025, "b": 4.988, "c": 5.328, "beta": 102.84}, "sites": [["Nb", "4e", 0.2156, 0.0543, 0.2933], ["O", "4e", 0.0677, 0.7477, 0.0201], ["O", "4e", 0.4397, 0.1816, 0.6401]], "relaxed_in": "r²SCAN", "starting_structure": "a calculated one from the Alexandria database"}, "ground_state": {"method": "r²SCAN", "program": "dft", "energy_above_hull_meV_per_atom": 53, "magnetic_order": "antiferromagnetic"}, "notes_on_the_results": {"notes": ["The conductivity isn't settled, since in 2 of the first 2 pairs of displaced supercells the electrons settled with other magnetic moments than the crystal's at rest. The supercells have other k-points and another smearing than the ground state, which can change a metal's moments too.", "The remaining notes are on the crystal's structure and ground state.", "The crystal lies 53 meV per atom above another structure of this formula, one from the Materials Project in space group I4_1/a."]}, "run_times": {"this_calculation": ["Drawing of randomly displaced supercells: 2 s on 4 vCPUs (AMD EPYC).", "r²SCAN single point, 4 runs (spin-polarised): from 42 s (36 atoms, 60 k-points) to 84 s (60 atoms, 36 k-points) on 16 vCPUs (AMD EPYC), summing to 4.1 min.", "Together these used 66 vCPU-minutes."]}}